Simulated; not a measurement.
{"formula": "C10H26Co3N4O20P4", "space_group": "P-1", "property": "magnetic ordering temperature, exchange couplings and magnons", "method": {"name": "r²SCAN+U+rVV10 (U = 2.3 eV on Co) fit to collinear orders' energies, with a classical Monte Carlo", "program": "The DFT code and UppASD 6.0.2", "known_error": "On oxides and fluorides with a U it was mostly too low, and came within a quarter of the measured ordering temperature for 7 of 9 in our first test but only 1 of 11 in a second, where it gave 0.1 to 2 times the measured one, and it was far too high for a ferromagnetic iodide."}, "notes": ["These values belong to the calculated collinear order, which may well not be the real one, and another order would have others.", "The couplings are from the energies of collinear orders, with the relaxed crystal held. 17 runs were made, in cells of up to 134 atoms. The k-meshes have 8 to 16 points.", "The Curie–Weiss temperature is much rougher than an ordering temperature, and can have the wrong sign where couplings compete.", "A coupling's neighbours are the number of such pairs that an atom of its first site has, on average.", "With the same couplings, quantum spins S would have mean-field and Curie–Weiss temperatures (S + 1)/S times as large as these classical ones.", "With a U the couplings and magnons may still be too strong. Classical spins order too low, which can hide that in the temperature.", "An element's sites are numbered as they come in the structure.", "The remaining notes are on the crystal's structure and ground state.", "In our tests on oxides, the gap in r²SCAN with a U missed measured ones by 0.5 eV on average, and was about as often too wide as too narrow.", "r²SCAN+U+rVV10 can choose the wrong magnetic order, or give one to a crystal that really has none."], "caution": "Some of these results are doubtful; see the notes after them.", "structure": {"cell": {"a": 5.069, "b": 9.476, "c": 12.36, "alpha": 87.48, "beta": 87.8, "gamma": 77.99}, "sites": [["N", "2i", 0.1774, 0.5159, 0.7348], ["N", "2i", 0.3504, 0.3048, 0.666], ["H", "2i", 0.0307, 0.571, 0.3851], ["H", "2i", 0.0411, 0.3297, 0.1641], ["H", "2i", 0.1619, 0.5196, 0.0462], ["H", "2i", 0.1223, 0.2384, 0.914], ["H", "2i", 0.1861, 0.3421, 0.2912], ["H", "2i", 0.2334, 0.6725, 0.0141], ["H", "2i", 0.1964, 0.1156, 0.8295], ["H", "2i", 0.2862, 0.7395, 0.2441], ["H", "2i", 0.5079, 0.8523, 0.015], ["H", "2i", 0.4636, 0.8549, 0.7291], ["H", "2i", 0.534, 0.638, 0.4892], ["H", "2i", 0.3912, 0.821, 0.9012], ["H", "2i", 0.4926, 0.5285, 0.8411], ["Co", "1a", 0, 0, 0], ["Co", "2i", 0.3438, 0.1023, 0.595], ["C", "2i", -0.0016, 0.3431, 0.2508], ["C", "2i", 0.124, 0.7843, 0.7064], ["C", "2i", 0.1429, 0.4167, 0.665], ["C", "2i", 0.42, 0.465, 0.7835], ["C", "2i", 0.5257, 0.3346, 0.7403], ["P", "2i", 0.105, 0.0445, 0.2535], ["P", "2i", 0.1871, 0.7811, 0.5591], ["O", "2i", 0.0534, 0.0727, 0.7153], ["O", "2i", 0.072, 0.2264, 0.4928], ["O", "2i", 0.0881, 0.6186, 0.0258], ["O", "2i", 0.15, 0.0635, 0.1318], ["O", "2i", 0.2164, 0.1376, 0.9062], ["O", "2i", 0.3535, 0.8279, 0.9796], ["O", "2i", 0.3267, 0.9026, 0.5222], ["O", "2i", 0.3706, 0.7781, 0.7611], ["O", "2i", 0.3705, 0.0277, 0.3107], ["O", "2i", 0.3985, 0.6323, 0.5464]], "relaxed_in": "r²SCAN+U+rVV10 (U = 2.3 eV on Co)", "starting_structure": "a measured one from the Crystallography Open Database"}, "values": {"curie_temperature_K": 1.4, "mean_field_temperature_K": 6.7, "curie_weiss_temperature_K": -3.2, "model_keeps_the_order": true, "magnon_bandwidth_meV": 1.5, "mean_spins_with_what_they_induce_μB": {"Co1": 3.0, "Co2": 3.0}, "chief_couplings": [{"pair": "Co2–Co2", "distance_Å": 3.26, "neighbours": 1, "spins": "parallel", "J_meV": 0.64}, {"pair": "Co2–Co2", "distance_Å": 5.03, "neighbours": 1, "spins": "parallel", "J_meV": 0.04}, {"pair": "Co2–Co2", "distance_Å": 5.07, "neighbours": 2, "spins": "parallel", "J_meV": 0.02}, {"pair": "Co1–Co1", "distance_Å": 5.07, "neighbours": 2, "spins": "parallel", "J_meV": -0.03}, {"pair": "Co1–Co2", "distance_Å": 5.35, "neighbours": 2, "spins": "opposed", "J_meV": -0.07}, {"pair": "Co1–Co2", "distance_Å": 6.05, "neighbours": 2, "spins": "opposed", "J_meV": -0.9}]}, "ground_state": {"method": "r²SCAN+U+rVV10", "program": "dft", "energy_above_hull_meV_per_atom": 175, "magnetic_order": "ferrimagnetic", "kind_of_order_is_decided_in_this_method": false}, "notes_on_the_results": {"notes": ["They are fitted to E = −Σ J e·e over pairs of unit vectors, so a positive J favours parallel spins. There are 7 couplings, out to 7.9 Å, which take in those of longer bonds. Of the couplings, 1 is too small to tell from none, and taken as none. The fit has no separate term for one bond within that reach, at 6.88 Å, so its coupling is either missing or taken in by others. The fit misses the energies by 0.01 meV per spin, where those energies span 1.6 meV per spin.", "All of one atom's couplings add up to: Co1 +1.87, Co2 +1.68 meV. In such a sum each counts as positive where it favours this order. In the model, parallel spins lie 1.3 meV per spin above this order, with the structure held.", "In the model this order is stable against every small turn, so no spiral, canting or other order lies lower.", "In one direction its order has next to no stiffness, since its layers or chains are hardly coupled or since couplings cancel, and a lone layer or chain of such spins never quite orders. So the Monte Carlo's figure is only an estimate: the temperature at which the order spreads across the finite sample that was simulated, or across one of its layers. Whether and where the real crystal orders would depend on its anisotropy and on quantum fluctuations, which are left out. In a ferrimagnet the Curie–Weiss temperature describes only the susceptibility far above the transition, and says little about the transition itself.", "The magnons are from linear spin-wave theory without anisotropy, and some spins twist almost freely, at least in one direction, so no stiffness is given for the long waves.", "The remaining notes are on the crystal's structure and ground state.", "The crystal's relaxation moved far from the starting structure.", "The magnetic order is undecided, since the lowest states are too close to rank with confidence."]}, "run_times": {"this_property": ["r²SCAN+U+rVV10 single point, 17 runs (spin-polarised): from 22 s (67 atoms, 16 k-points) to 54 s (134 atoms, 12 k-points) on 16 vCPUs (AMD EPYC), summing to 10 min.", "UppASD, classical Heisenberg Monte Carlo temperature scan with the model's ground state and spin waves (3 spins and 9 couplings per cell, supercells of some thousands of spins): 77 s on 16 vCPUs (AMD EPYC).", "Together these used 3.1 vCPU-hours."]}}